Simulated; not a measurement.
{"formula": "Ba2AlH7", "space_group": "C2/c", "property": "relaxed structure and formation energy", "method": {"name": "r²SCAN", "program": "dft", "known_error": "On compounds other than oxides and halides in our tests, it missed measured formation enthalpies by 0.06 eV per atom and volumes by 1.6% on average. Its competing phases and elements may have used any of our builds. Put on one zero, their energies agreed within 0.13 meV per atom in nine of ten, but about one magnetic run in fifty ended in another state."}, "notes": ["The hull is built from a list of measured and predicted phases of these elements, in the same method. Most of those were relaxed by a learned potential and then loosely by DFT, which in a few left the potential's cell as it was.", "The formation energy leaves out zero-point energy, which matters with so much hydrogen.", "A label such as Ba1 counts that element's sites, in the structure's order.", "The formation energy is relative to bcc Ba, fcc Al and H₂ molecules.", "Our list of phases has no other structure of this formula, so none was compared.", "The gap in r²SCAN is typically 20 to 30% too narrow, by our tests."], "values": {"formation_energy_eV_per_atom": -0.533, "energy_above_hull_meV_per_atom": 0, "cohesive_energy_eV_per_atom": 2.93, "band_gap_eV": 3.47, "gap_is_direct": false, "least_direct_gap_eV": 3.61, "density_g_per_cm3": 3.64, "volume_Å3_per_atom": 14.07, "magnetic_order": "none", "dimensions_of_bonding": 3, "is_polar": false, "nearest_neighbours_Å": {"Al–H": 1.73, "Ba–H": 2.58}, "neighbours": {"Ba1": "11 H at 2.63 to 2.91 Å", "Ba2": "10 H at 2.58 to 2.85 Å", "Al": "6 H at 1.73 to 1.79 Å [AlH₆ octahedron, angles 87 to 93°]", "H1": "4 Ba at 2.62 to 2.78 Å", "H2, H4, H5, H6 and H7": "1 Al at 1.73 to 1.79 Å and 3 Ba at 2.58 to 2.91 Å", "H3": "1 Al at 1.75 Å and 2 Ba at 2.78 and 2.85 Å"}, "shortest_distances_of_other_pairs_Å": {"Ba–Al": 3.36}, "lowest_mixture_of_other_formulas": [{"formula": "BaAlH5", "space_group": "Pna2_1", "share_of_atoms": 0.7, "formation_energy_eV_per_atom": -0.441, "structure_is_from": "the Materials Project"}, {"formula": "BaH2", "space_group": "Pnma", "share_of_atoms": 0.3, "formation_energy_eV_per_atom": -0.637, "structure_is_from": "the Materials Project"}], "energy_above_that_mixture_meV_per_atom": -33}, "measured": ["Measured at an unlisted temperature: a = 14.234 Å, b = 10.237 Å, c = 8.509 Å and β = 114.60° (Zhang et al., Journal of Alloys and Compounds 361, 180, 2003; COD 1533306). That crystal had deuterium in place of hydrogen. The relaxed volume is 0.2% smaller. In the measured cell, the relaxed fractional coordinates put every atom but H within 0.13 Å of its measured place, and every H within 0.21 Å.", "Measured: volume 14.09 Å³/atom (diffraction)."], "structure": {"cell": {"a": 14.207, "b": 10.218, "c": 8.542, "beta": 114.83}, "sites": [["Ba", "8f", 0.0935, 0.1646, 0.0181], ["Ba", "8f", 0.1435, 0.4247, 0.4779], ["Al", "8f", 0.1759, 0.1441, 0.7006], ["H", "8f", 0.0572, 0.3965, 0.1252], ["H", "8f", 0.082, 0.0437, 0.717], ["H", "8f", 0.1008, 0.1518, 0.478], ["H", "8f", 0.1019, 0.2791, 0.7213], ["H", "8f", 0.2347, 0.2534, 0.3261], ["H", "8f", 0.2414, 0.0049, 0.6845], ["H", "8f", 0.2512, 0.3558, 0.0787]], "relaxed_in": "r²SCAN", "before_relaxation": {"source": "a measured one, of the deuterated compound, from the Crystallography Open Database", "space_group": "C2/c", "cell": {"a": 14.234, "b": 10.237, "c": 8.509, "beta": 114.6}, "sites": [["Ba", "8f", 0.0959, 0.1652, 0.021], ["Ba", "8f", 0.1416, 0.4253, 0.4768], ["Al", "8f", 0.177, 0.154, 0.692], ["H", "8f", 0.057, 0.386, 0.129], ["H", "8f", 0.082, 0.043, 0.717], ["H", "8f", 0.094, 0.146, 0.457], ["H", "8f", 0.096, 0.276, 0.711], ["H", "8f", 0.227, 0.249, 0.302], ["H", "8f", 0.233, 0.001, 0.659], ["H", "8f", 0.246, 0.366, 0.073]]}}, "notes_on_the_results": {"notes": ["DFT reaches this structure both by itself and after a learned potential has taken the relaxation's first steps. No distortion of lower symmetry was looked for, except any that an order of spins or orbitals brings, so the crystal may be unstable against one.", "Through its 11 H, Ba1 shares faces with 2 Ba and 2 Al, edges with 6 Ba and 2 Al, and corners with 3 Ba. Through its 10 H, Ba2 shares faces with 1 Ba and 1 Al, edges with 9 Ba and 2 Al, and a corner with 1 Ba. Through its 6 H, Al shares faces with 3 Ba, and edges with 4 Ba.", "The relaxed crystal is itself among the listed phases, one from the Materials Project, and the Materials Project or the COD lists a sample in its space group.", "No moments survive from a start with parallel spins.", "The band gap is indirect, from a point near k = (0.17, 0, −0.48) to a point near k = (0, 0.38, 0). The least direct gap lies at Γ. Here k is in the reciprocal axes of the conventional cell."]}, "run_times": {"relaxation_and_ground_state": ["The learned potential PET-MAD, first guess at the structure, which DFT may not use (40 atoms): 14 s on 4 vCPUs (AMD EPYC).", "r²SCAN single point, 3 runs (40 atoms): from 9 s (24 k-points, spin-polarised) to 12 s (75 k-points) on 16 vCPUs (AMD EPYC), summing to 31 s.", "r²SCAN relaxation, 2 runs (40 atoms, 5 steps): 9 s (12 k-points) and 12 s (24 k-points) on 16 vCPUs (AMD EPYC).", "r²SCAN single point with band energies, 3 runs (40 atoms, 24 k-points): from 9 s (bands at 32 k-points) to 13 s (bands at 34 k-points) on 16 vCPUs (AMD EPYC), summing to 35 s.", "Together these used 24 vCPU-minutes."]}}